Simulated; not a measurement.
{"formula": "K2PtF6", "space_group": "P-3m1", "property": "effective masses", "method": {"name": "r²SCAN without spin–orbit coupling or phonons, as the bare bands' conductivity masses, averaged over each edge's carriers at 300 K", "program": "The DFT code and BoltzTraP2 26.3.1"}, "notes": ["A carrier's mass is the harmonic mean over directions.", "The distance to the next band is the least at one k-point, among the states within 0.1 eV of the edge.", "Spin–orbit coupling on its heavy atoms can change the masses markedly.", "Values are capped at 50 mₑ. A heavier mass is only rough, and the interpolation's noise can make it far too light.", "The remaining notes are on the crystal's structure and ground state.", "In our tests on compounds of Rh, Ir, Pd, Pt or Au with oxygen or a halogen, the gap in r²SCAN was typically 30 to 50% narrower than HSE06's, which may itself be too wide.", "With spin–orbit coupling a gap in r²SCAN is usually too narrow, so it needn't be nearer the real one than the gap without."], "caution": "Some of these results are doubtful; see the notes after them.", "values": {"electron_mass_mₑ": 4.1, "electron_masses_by_direction_mₑ": {"in the ab plane": 2.8, "along c": "over 50"}, "electron_density_of_states_mass_mₑ": 13, "effective_density_of_conduction_states_at_300_K_per_cm3": 1.1e+21, "conduction_bottom_at": "L", "distance_to_the_next_conduction_band_eV": 0.11, "hole_mass_mₑ": 8.1, "hole_masses_by_direction_mₑ": {"in the ab plane": 9.3, "along c": 6.4}, "hole_density_of_states_mass_mₑ": 19, "effective_density_of_valence_states_at_300_K_per_cm3": 2e+21, "valence_top_at": "M", "distance_to_the_next_valence_band_eV": 0.0}, "structure": {"cell": {"a": 5.771, "c": 4.57}, "sites": [["K", "2d", "1/3", "2/3", 0.284], ["Pt", "1a", 0, 0, 0], ["F", "6i", 0.1646, 0.8354, 0.7724]], "relaxed_in": "r²SCAN", "starting_structure": "a measured one from the Crystallography Open Database"}, "ground_state": {"method": "r²SCAN", "program": "dft", "energy_above_hull_meV_per_atom": 0, "magnetic_order": "none"}, "notes_on_the_results": {"notes": ["Electrons, whose edge lies at L: 2.77 mₑ in the ab plane and 97 along c, with a harmonic mean of 4.10. Their density-of-states mass, with all bands and valleys, is 12.8 mₑ. At the edge's own wavevector, the next band lies 0.34 eV higher. Among the states within 0.1 eV of the edge, that vertical distance falls to about 0.11 eV.", "The valence band comes within 0.02 eV of its top at L too.", "With spin–orbit coupling the valence top is at K, so the holes' masses may differ from these.", "The remaining notes are on the crystal's structure and ground state.", "Only estimates put some other structures of this formula higher, so one may still be lower. They rest partly on a stored DFT result in the DFT code's r²SCAN+rVV10, shifted by a fit to the scale of the DFT code's r²SCAN, and partly on a structure that a learned potential relaxed, and DFT didn't."], "on_the_method": {"known_error": "We have no test on bands as narrow as its electrons' and holes', whose masses depend strongly on the functional, and whose real carriers often hop as small polarons."}}, "run_times": {"this_property": ["r²SCAN single point with band energies, 2 runs (9 atoms, 80 k-points): 7 s (bands at 20 k-points) and 9 s (bands at 56 k-points) on 4 vCPUs (AMD EPYC).", "r²SCAN single point with band energies, 3 runs (9 atoms, 80 k-points): from 6 s (bands at 268 k-points) to 8 s (bands at 320 k-points) on 16 vCPUs (AMD EPYC), summing to 22 s.", "BoltzTraP2, band interpolation and Boltzmann transport (9 atoms, 5 bands, 308 irreducible k-points): 7 s on 4 vCPUs (AMD EPYC).", "Together these used 7.4 vCPU-minutes."]}}